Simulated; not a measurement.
{"formula": "Cs2Fe(CO3)2", "space_group": "C2/m", "property": "band gap", "method": {"name": "HSE06, without phonons or spin–orbit coupling", "program": "dft", "known_error": "In our tests on 44 magnetic insulators of 3d metals, HSE06 missed the measured gap, mostly an edge of absorption, by 0.7 eV on average, and was usually too wide."}, "notes": ["Whether the gap is direct is judged in the zone of the magnetic cell, which is twice as large as the crystal's primitive cell and folds its bands.", "Excitations within a partly filled d shell can absorb light far below this gap.", "The remaining notes are on the crystal's structure and ground state.", "r²SCAN+U can choose the wrong magnetic order, or give one to a crystal that really has none.", "With a U, an order of the d orbitals can distort a crystal far more than it really does."], "values": {"band_gap_eV": 4.02, "gap_type": "direct", "least_direct_gap_eV": 4.02, "sizes_of_the_largest_moments_within_atomic_spheres_μB": {"Fe": 3.5}}, "structure": {"cell": {"a": 9.209, "b": 5.428, "c": 7.545, "beta": 115.13}, "sites": [["Cs", "4i", 0.2207, 0, 0.6478], ["Fe", "2a", 0, 0, 0], ["C", "4i", 0.3812, 0, 0.169], ["O", "4i", 0.2453, 0, 0.1838], ["O", "8j", 0.0498, 0.2936, 0.8303]], "relaxed_in": "r²SCAN+U (U = 2.5 eV on Fe)", "starting_structure": "a calculated one from the Open Quantum Materials Database"}, "ground_state": {"method": "r²SCAN+U", "program": "dft", "energy_above_hull_meV_per_atom": 47, "band_gap_eV": 3.23, "magnetic_order": "antiferromagnetic"}, "notes_on_the_results": {"notes": ["The remaining notes are on the crystal's structure and ground state.", "The crystal's relaxation began in space group R-3m with 11 atoms in the primitive cell, and didn't keep that symmetry."]}, "run_times": {"this_property": ["HSE06 single point with band energies (22 atoms, 18 k-points, bands at 7 k-points, spin-polarised): 1.7 min on 16 vCPUs (Intel Xeon)."]}}